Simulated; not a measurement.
{"material": "amorphous Sb₂₀Ge₆Te₆₃Se₁₁", "family": "selector and phase-change alloys", "design": {"base": "Te", "second": "Sb", "second_percent": 20, "third": "Ge", "third_percent": 6, "fourth": "Se", "fourth_percent": 11}, "nominal_atomic_percent": {"Ge": 6.0, "Sb": 20.0, "Se": 11.0, "Te": 63.0}, "method": "One cell of this glass, which learned potentials quenched from the melt and DFT then relaxed. One cell's values scatter about the glass's. The melts were cooled under a load, which was chosen to bring six trial glasses near their measured densities. So fast a quench leaves more disorder than a real glass has, and the composition may really crystallise or unmix. The cells were relaxed in r²SCAN+rVV10 at one k-point, without spin, first by VASP and then more tightly by our DFT code, which moved this cell's atoms by up to 0.20 Å. The density, the neighbours, the spectrum and HSE06's levels are our DFT code's, of the cells as it left them. The moduli, the formation energy and any dielectric constant are VASP's, of the cells as VASP had left them. A cell counts as relaxed if no force is over 0.15 eV/Å. A learned potential proposes how the ions follow a strain or a field, and directions in which it slides are pinned. That can leave one cell's modulus a fifth too high. The moduli are Voigt's averages, an upper bound. Neighbours are counted within 0.4 Å of the sum of their covalent radii but not across four-membered rings, and their means are over the atoms. The mean bond length averages each kind of bond's median. The formation energy is from the elements' crystals and molecules, whose runs had their own cutoff and k-meshes, with no correction. The electrons' responses are plain r²SCAN's. The spectrum is our DFT code's, of independent electrons on a 2×2×2 mesh, with the empty bands raised by HSE06's shift. Tauc's line is fitted where α is 100,000 to 400,000 per cm. The index is at 1550 nm, from that spectrum alone. The index leaves out the defects' absorption, below the Tauc gap or under 0.25 eV in r²SCAN. From that cut up to the foot of the range of Tauc's fit, or to 0.2 eV above the cut if that is higher, ε₂ is capped by a curve of Tauc's form, (1 − cut/E)², which is scaled to meet the spectrum there, so that ε₂ falls to zero with no step. That shape is a choice. The cut, and the share of ε₂ that the cap keeps, are the whole glass's. A nearly gapless cell's index can be a fifth from the others'. In plain r²SCAN this cell's gap is 0.29 eV at Γ, but 0.09 eV on the spectrum's mesh, so a gap at Γ overstates its band gap.", "check_against_measurements": {"summary": "Against measurements on chalcogenide films and glasses, this method's mean error, and its root-mean-square error in a change, were: density 3% low and 4% (32 cases, and 1 with no value); Young's modulus 14% low and 20% (32 cases); index 7% high and 11% (18 cases); dielectric constant κ 4% high and 24% (8 cases, and 2 with no value); Tauc gap 22% low and 29% (27 cases). Over amorphous materials of all sorts, they were 1% high and 2% for 50 bond lengths, and 1% high and 13% for 53 coordination numbers. Between like materials the Tauc gap did no better than predicting no change. There were too few cases to judge dielectric constant κ. No formation energy or thermal conductivity was compared. The check didn't have the cap on the spectrum, or our DFT code's relaxation, spectra and levels, so the errors with those are untested.", "properties": {"density": {"bar": "met", "least_change_taken_as_resolved": "10%"}, "Young's modulus": {"bar": "missed, with an error in a change of 20%, against a bar of 13% and 44% for predicting no change", "least_change_taken_as_resolved": "22%"}, "refractive index": {"bar": "missed, with an error in a change of 11%, against a bar of 3.5% and 22% for predicting no change", "least_change_taken_as_resolved": "13%"}, "mean bond length": {"bar": "missed, with an error in a change of 2.7% among films, against a bar of 2% and 22% for predicting no change", "least_change_taken_as_resolved": "4%"}, "mean coordination number": {"bar": "missed, with an error in a change of 13% (15% among films), against a bar of 10% and 69% for predicting no change", "least_change_taken_as_resolved": "17%"}}, "failed": {"Tauc gap, between like materials": "an error in a change of 29%, against a bar of 9% and 24% for predicting no change"}}, "atoms_in_the_cell": {"Ge": 6, "Sb": 20, "Se": 11, "Te": 63}, "density_g_per_cm3": 5.647, "youngs_modulus_gpa": null, "mean_coordination": 2.5, "mean_bond_length_angstrom": 2.787, "formation_energy_ev_per_atom": 0.023, "refractive_index": 4.581, "tauc_gap_ev": 0.688, "bulk_modulus_gpa": null, "shear_modulus_gpa": null, "hse06_gap_between_levels_at_gamma_ev": 0.407, "failures": ["It gave no response to a field. As VASP had left it, its gap in r²SCAN is under 0.25 eV, which is too narrow for a finite field."], "structure_from_the_learned_potential": {"cubic_cell_side_angstrom": 14.989, "positions_angstrom": {"Ge": [[10.347, 12.389, 12.593], [11.808, 3.888, 3.832], [9.299, 4.161, 6.851], [9.453, 9.961, 6.468], [2.335, 11.438, 9.079], [3.468, 13.823, 11.445]], "Sb": [[0.414, 4.295, 11.276], [3.309, 9.488, 3.816], [12.472, 9.189, 13.238], [14.151, 6.293, 7.908], [5.51, 10.641, 7.058], [0.679, 2.181, 3.521], [3.263, 5.422, 9.029], [14.903, 11.554, 0.328], [8.085, 3.013, 11.906], [5.376, 0.8, 13.67], [11.531, 0.515, 7.782], [0.406, 8.437, 1.88], [6.629, 12.121, 10.449], [6.746, 6.883, 12.874], [4.656, 1.922, 3.235], [13.752, 2.318, 7.123], [6.53, 7.237, 5.075], [11.712, 13.571, 14.602], [13.941, 3.505, 0.188], [7.37, 1.174, 7.395]], "Se": [[11.707, 4.516, 6.135], [1.534, 12.548, 11.017], [0.093, 9.865, 13.379], [14.183, 13.545, 13.786], [2.358, 3.141, 10.005], [2.786, 0.504, 12.931], [3.753, 8.838, 6.306], [5.29, 12.775, 12.624], [8.899, 2.052, 5.47], [5.744, 2.035, 11.323], [7.678, 9.961, 11.533]], "Te": [[2.795, 11.928, 0.552], [4.35, 9.9, 9.716], [11.971, 1.319, 12.047], [2.325, 7.64, 12.936], [7.243, 5.171, 10.167], [11.774, 8.695, 6.96], [10.052, 5.126, 2.333], [1.879, 1.774, 1.003], [1.897, 6.072, 0.996], [14.646, 1.842, 12.637], [8.537, 0.24, 13.791], [3.585, 2.61, 6.276], [1.112, 7.229, 9.722], [1.826, 4.886, 6.556], [14.288, 6.106, 13.985], [12.723, 14.403, 10.105], [9.848, 6.386, 9.754], [2.142, 13.692, 2.656], [3.285, 5.932, 3.469], [11.739, 10.816, 0.487], [5.569, 11.38, 3.959], [3.359, 13.088, 7.293], [9.562, 11.899, 8.398], [9.674, 7.408, 13.742], [9.807, 2.34, 9.061], [13.636, 0.897, 2.05], [8.848, 14.073, 11.19], [4.647, 3.278, 0.024], [12.448, 7.925, 9.62], [0.269, 10.243, 8.002], [0.875, 0.787, 8.219], [5.913, 5.8, 2.294], [10.703, 5.296, 12.293], [1.801, 11.733, 4.685], [12.806, 7.318, 1.369], [5.789, 8.5, 0.178], [8.196, 0.502, 2.072], [0.805, 7.665, 4.547], [8.568, 10.826, 13.764], [5.772, 3.871, 7.542], [6.985, 3.498, 3.529], [7.956, 13.268, 6.575], [5.363, 0.154, 5.403], [14.226, 4.659, 3.056], [7.511, 8.441, 7.667], [7.456, 9.42, 3.532], [11.48, 1.298, 3.806], [13.862, 10.223, 4.094], [9.214, 6.457, 4.839], [4.636, 14.713, 9.259], [10.617, 12.905, 4.517], [4.042, 5.657, 12.162], [11.54, 8.762, 3.715], [11.137, 3.405, 14.97], [7.25, 4.415, 14.356], [9.058, 12.815, 2.245], [5.585, 14.591, 1.715], [13.384, 12.303, 7.517], [14.741, 14.31, 6.126], [4.1, 9.725, 13.356], [11.871, 10.937, 11.073], [13.161, 12.828, 3.254], [13.21, 4.036, 9.418]]}}, "structure_relaxed_by_dft": {"cubic_cell_side_angstrom": 15.13, "positions_angstrom": {"Ge": [[10.436, 12.488, 12.663], [11.917, 3.864, 3.953], [9.373, 4.206, 6.997], [9.556, 10.179, 6.429], [2.382, 11.442, 9.241], [3.608, 13.756, 11.646]], "Sb": [[0.32, 4.529, 11.399], [3.39, 9.72, 3.899], [12.64, 9.337, 13.495], [14.137, 6.483, 7.984], [5.534, 10.698, 7.163], [0.397, 1.832, 3.733], [3.162, 5.291, 8.825], [14.961, 11.79, 0.408], [7.951, 3.216, 11.675], [5.455, 0.986, 13.615], [11.731, 0.572, 8.044], [0.411, 8.59, 1.921], [6.541, 11.877, 10.549], [7.073, 7.118, 12.964], [4.678, 2.038, 3.311], [13.938, 2.393, 7.356], [6.642, 7.36, 4.932], [11.823, 13.829, 14.601], [13.963, 3.492, 0.207], [7.362, 1.164, 7.457]], "Se": [[11.785, 4.499, 6.253], [1.631, 12.537, 11.223], [0.071, 9.907, 13.725], [14.334, 13.714, 13.891], [2.203, 3.239, 10.223], [2.974, 0.314, 13.151], [3.752, 8.958, 6.373], [5.395, 12.616, 12.776], [8.908, 2.134, 5.569], [5.686, 2.064, 11.199], [7.955, 9.937, 11.725]], "Te": [[2.783, 12.113, 0.752], [4.335, 9.784, 9.825], [11.786, 1.32, 12.514], [2.463, 7.356, 13.281], [7.106, 5.358, 9.815], [11.823, 8.69, 6.789], [10.236, 5.169, 2.367], [2.011, 1.745, 1.45], [1.919, 6.056, 0.933], [14.84, 2.234, 12.884], [8.998, 0.51, 13.198], [3.289, 2.445, 5.878], [1.221, 7.324, 9.529], [1.641, 4.684, 6.493], [14.289, 6.14, 14.262], [12.698, 14.716, 10.525], [10.196, 6.769, 9.906], [2.182, 13.866, 2.846], [3.563, 6.279, 3.257], [11.906, 11.084, 0.519], [5.731, 11.548, 4.173], [3.302, 13.136, 7.447], [9.834, 12.07, 8.4], [9.76, 7.346, 14.133], [9.865, 2.343, 9.165], [13.48, 0.779, 2.035], [8.946, 13.889, 10.941], [4.69, 3.435, 14.864], [12.683, 8.037, 9.891], [0.278, 10.326, 8.152], [0.899, 0.871, 8.503], [6.224, 5.847, 2.188], [10.613, 5.405, 12.356], [1.732, 11.826, 4.818], [13.083, 7.23, 1.5], [5.923, 8.602, 15.12], [8.161, 0.56, 1.855], [1.039, 7.643, 4.476], [8.614, 11.052, 13.928], [5.828, 3.888, 7.777], [7.152, 3.51, 3.539], [8.091, 13.37, 6.633], [5.467, 0.158, 5.396], [14.449, 4.471, 3.401], [7.583, 8.612, 7.557], [7.545, 9.605, 3.468], [11.489, 1.273, 3.928], [14.06, 10.248, 4.124], [9.292, 6.454, 4.909], [4.733, 14.601, 9.423], [10.641, 13.001, 4.361], [4.373, 6.035, 11.865], [11.64, 8.783, 3.934], [11.134, 3.428, 0.014], [7.248, 4.414, 14.314], [9.088, 13.044, 2.068], [5.588, 14.803, 1.566], [13.663, 12.481, 7.912], [14.899, 14.464, 6.43], [3.922, 9.76, 13.609], [12.036, 11.015, 11.274], [13.316, 12.911, 3.372], [13.269, 4.192, 9.512]]}}, "structure_as_vasp_had_left_it": {"cubic_cell_side_angstrom": 15.122, "positions_angstrom": {"Ge": [[10.407, 12.461, 12.69], [11.927, 3.877, 3.955], [9.374, 4.259, 6.984], [9.561, 10.14, 6.427], [2.366, 11.447, 9.227], [3.604, 13.767, 11.63]], "Sb": [[0.328, 4.53, 11.419], [3.41, 9.748, 3.854], [12.619, 9.298, 13.459], [14.139, 6.482, 7.989], [5.532, 10.727, 7.16], [0.464, 1.871, 3.685], [3.182, 5.315, 8.87], [14.974, 11.743, 0.373], [7.968, 3.204, 11.7], [5.45, 0.976, 13.63], [11.732, 0.569, 8.036], [0.394, 8.592, 1.931], [6.553, 11.883, 10.543], [6.999, 7.06, 12.978], [4.684, 1.996, 3.261], [13.955, 2.397, 7.352], [6.612, 7.343, 5.012], [11.825, 13.791, 14.623], [13.937, 3.497, 0.215], [7.359, 1.167, 7.432]], "Se": [[11.794, 4.516, 6.254], [1.623, 12.552, 11.206], [0.069, 9.881, 13.653], [14.323, 13.68, 13.864], [2.2, 3.229, 10.221], [2.962, 0.322, 13.147], [3.76, 8.984, 6.339], [5.388, 12.626, 12.768], [8.901, 2.171, 5.552], [5.676, 2.08, 11.219], [7.917, 9.926, 11.739]], "Te": [[2.815, 12.063, 0.686], [4.323, 9.783, 9.806], [11.784, 1.306, 12.52], [2.413, 7.387, 13.305], [7.136, 5.336, 9.851], [11.856, 8.681, 6.813], [10.212, 5.171, 2.387], [1.942, 1.732, 1.298], [1.885, 6.047, 0.965], [14.828, 2.219, 12.889], [8.985, 0.483, 13.241], [3.434, 2.512, 5.922], [1.214, 7.357, 9.548], [1.704, 4.718, 6.512], [14.257, 6.145, 14.263], [12.689, 14.692, 10.517], [10.137, 6.713, 9.866], [2.178, 13.892, 2.74], [3.541, 6.276, 3.281], [11.919, 11.035, 0.519], [5.75, 11.555, 4.155], [3.319, 13.137, 7.436], [9.814, 12.036, 8.411], [9.741, 7.355, 14.066], [9.809, 2.31, 9.14], [13.498, 0.802, 2.056], [8.931, 13.884, 10.963], [4.667, 3.404, 14.943], [12.637, 8.022, 9.874], [0.254, 10.338, 8.141], [0.919, 0.88, 8.505], [6.194, 5.846, 2.193], [10.605, 5.379, 12.333], [1.761, 11.87, 4.762], [13.037, 7.238, 1.538], [5.893, 8.567, 0.045], [8.168, 0.542, 1.838], [1.032, 7.672, 4.5], [8.566, 11.035, 13.951], [5.779, 3.875, 7.749], [7.163, 3.459, 3.435], [8.13, 13.379, 6.613], [5.471, 0.14, 5.355], [14.466, 4.505, 3.383], [7.575, 8.595, 7.592], [7.542, 9.561, 3.507], [11.479, 1.286, 3.935], [14.09, 10.273, 4.148], [9.292, 6.482, 4.921], [4.736, 14.631, 9.415], [10.68, 12.997, 4.33], [4.278, 5.929, 12.001], [11.66, 8.821, 3.933], [11.098, 3.419, 0.015], [7.243, 4.397, 14.353], [9.092, 12.995, 2.057], [5.607, 14.727, 1.52], [13.626, 12.505, 7.845], [14.918, 14.489, 6.402], [3.948, 9.773, 13.596], [11.987, 10.998, 11.258], [13.354, 12.928, 3.327], [13.274, 4.187, 9.525]]}}, "notes_on_the_results": {"why_null": "Values of youngs_modulus_gpa, bulk_modulus_gpa and shear_modulus_gpa that aren't known to be sound are left out."}, "run_times": ["melt and quench on a learned NEP in LAMMPS, and an anneal on PET-MAD-S 1.6, 6 runs (100 atoms): 886 to 927 s each on 4 vCPUs (AMD EPYC).", "r²SCAN+rVV10 relaxation in our DFT code, 5 runs (100 atoms): 164 to 294 s each on 8 vCPUs (AMD EPYC).", "r²SCAN optical spectrum and HSE06 levels in our DFT code, 5 runs (100 atoms): 133 to 180 s each on 16 vCPUs (AMD EPYC)."]}